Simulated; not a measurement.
{"formula": "RuPt2Au", "space_group": "R-3m", "property": "optical response and colour of a metal", "method": {"name": "r²SCAN", "program": "dft", "known_error": "In our tests on 21 metals, its reflectance near 633 nm missed the measured one by 4 percentage points in the median, but by 19 to 28 in copper, TiN and AuAl₂, and in an earlier test by 38 in VN."}, "notes": ["The spectrum is that of independent particles, without local fields or spin–orbit coupling. The free electrons' damping isn't calculated, but taken as 0.1 eV. The transitions between bands are smeared by 0.1 eV, and their lifetimes, which would smooth peaks and dips, are left out.", "A reflectance is a flat surface's at normal incidence, and the colour is that of its mirror reflection in daylight. They and ε are means over polarisations. The film is free-standing and has that mean ε, and the sunlight is AM1.5G. The sphere is far smaller than the wavelength, and a value for a range is a mean over photon energy.", "r²SCAN puts the filled d bands of Au too high, so any transitions from them begin too low, in a true metal by some tenths of an eV.", "The lowest plasmon is taken as the first energy at which ε₁ rises through zero with an ε₂ under 2, or under 5 if that zero is sharp."], "values": {"unscreened_plasma_energy_of_free_electrons_eV": 6.57, "least_unscreened_plasma_energy_over_polarisations_eV": 5.63, "polarisation_of_plasmon_and_onset": "across c", "lowest_plasmon_eV": null, "interband_onset_eV": null, "reflectance_percent": {"450 nm": 69, "550 nm": 74, "633 nm": 73, "650 nm": 74}, "permittivity_at_633_nm": {"ε1": -19, "ε2": 28}, "interband_ε2": {"0.5 eV": 138, "0.75 eV": 116, "1 eV": 75, "1.25 eV": 49, "1.5 eV": 35, "2 eV": 27, "3 eV": 13, "5 eV": 5.0}, "plasmonic_quality_−ε1/ε2_at_633_nm": 0.7, "colour_CIELAB": {"L*": 89, "a*": -1, "b*": 3, "C*": 3}, "sunlight_absorbed_by_an_opaque_piece_percent": 23, "daylight_through_a_10_nm_film_percent": 15, "width_of_hyperbolic_range_eV": 0.0, "absorption_of_a_small_sphere_in_water_um2_per_um3": {"400 to 700 nm": 11, "700 to 1350 nm": 2.2}, "mean_interband_ε2_from_800_to_2500_nm": 79}, "structure": {"cell": {"a": 2.779, "c": 27.6}, "sites": [["Ru", "3a", 0, 0, 0], ["Pt", "6c", 0, 0, 0.2551], ["Au", "3b", 0, 0, 0.5]], "relaxed_in": "r²SCAN", "starting_structure": "a calculated one from the Alexandria database"}, "ground_state": {"method": "r²SCAN", "program": "dft", "energy_above_hull_meV_per_atom": 81, "magnetic_order": "none"}, "notes_on_the_results": {"notes": ["The free electrons' plasma energy is 6.57 eV (7.0 across c and 5.6 along c). The plasmon is given for light polarised across c, where the crystal conducts best. That polarisation's ε₁ first rises through zero at 8.20 eV, but with an ε₂ of 3.7 that is too damped to count as a plasmon. With such a loss a zero counts only if its width is under a fifth of its energy, and this one's width is 7.38 eV. That polarisation has no plasmon up to 24 eV.", "For light polarised across c, the ε₂ of the transitions between bands is already over 1 at 0.3 eV, the lowest energy that is looked at, so no onset is given.", "At 633 nm, depending on the polarisation, it reflects 75% across c and 70% along c, a contrast of 6 points by the unrounded values.", "The absorption of a small sphere of it in water has no strong, clear peak between 0.5 and 5 eV, but rises to 104 μm² per μm³ by 5 eV. The sphere's plasmon needs ε₁ near −3.5 and a small ε₂."]}, "run_times": {"this_property": ["r²SCAN single point with independent-particle optics (4 atoms, 1,024 k-points, 73 bands, k·p interpolation between the k-points): 40 s on 4 vCPUs (Intel Xeon)."]}}